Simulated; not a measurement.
{"fragment": "CH3CH(CH3)O", "formula": "C3H7O", "face": "C54-TiSi₂(131)", "about": "Part of a network of reactions for the thermal atomic layer deposition of TiSi2 on itself. The slab was cut from the crystal at rev-vdW-DF2's lattice (a = 4.805, b = 8.267, c = 8.541 Å), and is 7.5 Å thick, with its lowest 50% of atoms held and Si and Ti outermost. In rev-vdW-DF2 its surface energy is 10% above that of the lowest face that was tried, (111), at chemical potentials midway between those of the film's equilibria with its two neighbouring solids. In rev-vdW-DF2's tests of this slab with Cl, CO and an adatom, a finer k-mesh than the energies' moved an energy of adsorption by up to 0.01 eV (0.8%), a wider cell (where the site was the same) by 0.008 eV (0.5%), and more held layers by 0.01 eV (0.7%), where the percentages are of those energies' mean size. By rev-vdW-DF2's static energies this ending would take up more Si even at the film's Si-poor limit, so a lone fragment here binds to a face that would probably be partly covered. The film is taken to be this form of the crystal, though it may grow in another, or be amorphous.", "method": "Plane-wave PAW DFT. rev-vdW-DF2 made the structures and vibrations, from starts that learned potentials proposed, and r²SCAN+rVV10, optB88-vdW and RPBE are single points on those structures. optB88-vdW is close kin to rev-vdW-DF2, so their agreement shows little, and RPBE has no dispersion, so it binds large fragments too weakly. A star marks what is adsorbed. Each fragment is alone in its cell on a clean face, where a film that grows is crowded and rough. Energies are electronic, with no zero-point energy unless they say so. The slab is Ti24Si48, with its lowest 36 atoms held, in a cell of 1.11 nm² by 25 Å, with a dipole correction. Its k-mesh is 2×2 shifted for structures and 3×3 shifted for energies, which are extrapolated from a Gaussian smearing of 0.2 eV. Each energy had a search for lower electronic states. rev-vdW-DF2's also tested for a magnet, and the other methods have spin only where it found one. Free molecules and solids were relaxed in rev-vdW-DF2 too, in cells and meshes of their own, and each method has one cutoff for them and the slab. Atoms count as bonded within 1.22 times the sum of their covalent radii plus 0.1 Å, and hollows of different stacking aren't told apart. Wavenumbers are with the slab held still, so by the reduced mass the stretch of a bond to one of its atoms is too low, by up to about half where that atom is much the lighter.", "search": "The learned potential PET-MAD relaxed 112 starts, which were made by docking it at random sites. It then tried 64 changes to the lowest. Another learned potential relaxed 144 more starts. DFT relaxed 5 of the proposed structures.", "known_errors": ["Against 9 binding energies of H, O and small molecules on Ru, Rh and Ir, derived from measurements, the mean absolute error was 0.33 eV (29% of the mean size) in rev-vdW-DF2, 0.49 (43%) in r²SCAN+rVV10, 0.33 (29%) in optB88-vdW and 0.29 (25%) in RPBE. In rev-vdW-DF2, all of them were too strong. RPBE's error is mostly that of NH₃ and two alkanes, which it binds too weakly or not at all. In rev-vdW-DF2, 7 differences between them of over 0.2 eV (0.61 on average) were 25% off, and 100% had the right sign. So rev-vdW-DF2 missed our pass mark (0.2 eV and 25%, with differences under 50% off and 85% right in sign). Trends between faces are barely tested. No measured case had a halogen, a precursor or a large ligand, or was on Mo or a compound.", "A random 75 early fragments were searched again, about three times as hard and from another seed. In rev-vdW-DF2 that found a state over 0.1 eV lower (3% of a mean formation energy) in 6 of them, by at most 0.8 eV. The larger ones among them had had about 50 to 65 starts on PET-MAD, where later ones have 112."], "first_starts_that_became_something_else_on_PET-MAD": {"CH3C(CH3)O* + H*": 2}, "formation_energy_eV": {"reaction": "3 CH4(g) + H2O(g) → CH3CH(CH3)O* + 3.5 H2(g)", "rev-vdW-DF2": 0.16, "r²SCAN+rVV10": 0.38, "optB88-vdW": 0.01, "RPBE": 1.3, "range": "1.29 eV, 279% of their mean size (0.37 eV without RPBE)", "signs": "too near zero to tell"}, "in_rev-vdW-DF2": {"bonded": "O to 1 Ti", "bonds_to_the_slab_Å": {"O11–Ti(s)": [1.78]}, "own_bonds_Å": {"C1–C5": 1.52, "C5–C7": 1.52, "C5–O11": 1.42}, "bader_charge_e": -0.52, "bader_charges_e": {"C1": 0.02, "C5": 0.53, "C7": 0.02, "O11": -1.09}, "work_function_eV": {"clean": 4.38, "with_it": 4.14}, "d_band_centre_of_the_bonded_atoms_when_clean_eV": 0.95, "largest_move_of_a_slab_atom_Å": 0.19, "wavenumbers_cm-1": "37 45 55 134 138 232 263 306 418 439 524 838 903 916 993 1113 1117 1149 1306 1309 1342 1359 1424 1429 1437 1451 2889 2930 2936 3000 3008 3017 3020", "structure_Å": "C1 0.00 0.00 3.56; H2 -0.98 -0.46 3.37; H3 0.04 0.30 4.62; H4 0.09 0.90 2.94; C5 1.13 -0.97 3.24; H6 1.03 -1.88 3.87; C7 2.51 -0.36 3.45; H8 3.30 -1.07 3.17; H9 2.61 0.54 2.82; H10 2.65 -0.07 4.50; O11 1.01 -1.39 1.89; Ti(s) 0.95 -1.55 0.12"}, "run_times": ["a search for a fragment's poses with the learned potential PET-MAD (83 atoms): 411 s on 16 vCPUs (AMD EPYC).", "relaxations with a learned potential, and not DFT (83 atoms): 30 s on one shared H100.", "rev-vdW-DF2 relaxation of a slab, 6 runs (72 to 83 atoms): 31 to 381 s each on 16 vCPUs (AMD EPYC, Intel Xeon).", "rev-vdW-DF2 single point on a slab, with a search for lower electronic states, 3 runs (72 to 83 atoms): 14 to 344 s each on 16 vCPUs (AMD EPYC).", "r²SCAN+rVV10 single point on a slab, with a search for lower electronic states, 2 runs (72 to 83 atoms): 104 to 165 s each on 16 vCPUs (AMD EPYC).", "optB88-vdW single point on a slab, with a search for lower electronic states, 2 runs (72 to 83 atoms): 31 to 38 s each on 16 vCPUs (AMD EPYC).", "RPBE single point on a slab, with a search for lower electronic states, 2 runs (72 to 83 atoms): 40 to 45 s each on 16 vCPUs (AMD EPYC, Intel Xeon).", "rev-vdW-DF2 force constants of an adsorbate by finite differences in the DFT code, 2 runs (83 atoms): 577 to 842 s each on 16 vCPUs (AMD EPYC, Intel Xeon)."]}